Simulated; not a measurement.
{"formula": "Cs2NpO2F4", "space_group": "C2/m", "property": "magnetic ground state among collinear orders", "method": {"name": "r²SCAN", "program": "dft", "known_error": "On compounds of Ce, Yb and the actinides in our tests, it told rightly whether a magnet has a net moment or is an antiferromagnet in 29 of 41, and gave moments to 30 of 43 that have no magnetic order."}, "notes": ["The moments are spins alone, and a site's is that within a sphere whose radius is about 0.4 of its atom's shortest bond.", "The values with spin–orbit coupling rest on a further run, with no atom moved and the spins started along c. All the others leave it out. A small change in an actinide's spin doesn't show that the coupling matters little.", "A partly filled 5f shell has several states in r²SCAN, and a calculation can end in one that is up to 0.1 eV per atom above the lowest, with another gap and another ranking of the magnetic orders.", "The moments on neptunium are the spins alone, without the orbital moment, which opposes the spin and is usually as large or larger. The real moments on neptunium, and their order, may be quite different, or they may vanish.", "r²SCAN puts the filled 5f levels of neptunium too high and the empty ones too low, so the real gap may be much wider than r²SCAN's, as it was by 1.5 to 2 eV in our tests of three dioxides.", "With spin–orbit coupling a gap in r²SCAN is usually too narrow, so it needn't be nearer the real one than the gap without."], "caution": "Some of these results are doubtful; see the notes after them.", "values": {"magnetic_order": "ferromagnetic", "kind_of_order_is_decided_in_this_method": false, "net_moment_μB_per_formula_unit": 1.0, "magnetisation_T": 0.064, "site_moments_μB": {"Np": 0.81, "O": -0.03}, "with_spin_orbit": {"sizes_of_spin_moments_μB": {"Np": 0.75}, "net_spin_moment_μB_per_formula_unit": 0.94}, "without_it_on_the_same_k_points": {"sizes_of_spin_moments_μB": {"Np": 0.81}, "net_spin_moment_μB_per_formula_unit": 1.0}}, "structure": {"cell": {"a": 11.015, "b": 6.635, "c": 4.999, "beta": 91.55}, "sites": [["Cs", "4i", 0.3366, 0, 0.6981], ["Np", "2a", 0, 0, 0], ["O", "4i", 0.1308, 0, 0.2212], ["F", "8j", 0.0857, 0.242, 0.7773]], "relaxed_in": "r²SCAN", "starting_structure": "a calculated one from the Alexandria database"}, "ground_state": {"method": "r²SCAN", "program": "dft", "energy_above_hull_meV_per_atom": 0}, "notes_on_the_results": {"notes": ["The lowest orders that were compared lie within 1 meV per magnetic atom of each other, so in this method the crystal would order only below about 10 K, if at all, unless other pairs of spins couple more strongly.", "The magnetic order is undecided, since the lowest states are too close to rank with confidence. One of them has opposed spins and no net moment, and the values are for another.", "This is the lowest state found from seven collinear starts. With the full k-points, and relaxed only where that promised a gain, the best other state, in which the share of Np–Np pairs that are opposed is all at 5.00 Å and all at 6.43 Å, lies within 0.1 meV per Np of it."]}}